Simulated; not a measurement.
{"formula": "BaGaAsF", "space_group": "P4/nmm", "property": "plasma frequency and Fermi velocity", "method": {"name": "r²SCAN", "program": "The DFT code and BoltzTraP2 26.3.1", "known_error": "In our tests on 28 metals, its plasma frequencies missed the measured ones by 13% in the median and were mostly too high, most of all in the magnets Fe and FeSn, at 1.7 and 2.6 times the measured."}, "notes": ["BoltzTraP2 interpolated the bands from 1800 irreducible k-points. The sums over the Fermi surface are at 300 K, without spin–orbit coupling. The plasma frequency is Drude's, unscreened. All electrons are taken to have one mean free path λ, which isn't calculated. Correlations that make electrons heavier are left out."], "values": {"plasma_frequency_eV": 4.48, "rms_fermi_velocity_1e5_m_per_s": 10.3, "resistivity_times_mean_free_path_1e-16_ohm_m2": 28.3, "lowest_plasma_frequency_eV": 0.36, "highest_plasma_frequency_eV": 5.49, "resistivity_times_mean_free_path_along_best_axis_1e-16_ohm_m2": 19.1, "resistivity_times_mean_free_path_along_worst_axis_1e-16_ohm_m2": 740}, "structure": {"origin_choice": 2, "cell": {"a": 4.645, "c": 8.331}, "sites": [["Ba", "2c", 0.25, 0.25, 0.3397], ["Ga", "2a", 0.75, 0.25, 0], ["As", "2c", 0.25, 0.25, 0.8568], ["F", "2b", 0.75, 0.25, 0.5]], "relaxed_in": "r²SCAN", "starting_structure": "a calculated one from the Alexandria database"}, "ground_state": {"method": "r²SCAN", "program": "dft", "energy_above_hull_meV_per_atom": 93, "magnetic_order": "none"}, "notes_on_the_results": {"notes": ["The plasma frequency is 5.49 eV in the ab plane and 0.36 along c, with a root mean square of 4.48. On their own k-mesh, these sums have 0.16 states per eV and atom at the Fermi level.", "The resistivity times λ is 19.1 × 10⁻¹⁶ Ω m² in the ab plane and 740 along c, with a harmonic mean of 28.3."]}, "run_times": {"this_property": ["r²SCAN single point with band energies, 2 runs (8 atoms, 294 k-points): 7 s (bands at 50 k-points) and 22 s (bands at 126 k-points) on 4 vCPUs.", "r²SCAN single point with band energies, 7 runs (8 atoms, 294 k-points): from 6 s (bands at 320 k-points) to 42 s (bands at 1,800 k-points) on 16 vCPUs, summing to 2.0 min.", "BoltzTraP2, band interpolation and Boltzmann transport, 5 runs (8 atoms, 4 bands): from 5 s (50 irreducible k-points) to 22 s (1,800 irreducible k-points) on 4 vCPUs (AMD EPYC), summing to 49 s.", "Together these used 38 vCPU-minutes."]}}